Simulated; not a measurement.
{"formula": "Na2CuSe2", "space_group": "Cmc2_1", "property": "plasma frequency and Fermi velocity", "method": {"name": "r²SCAN", "program": "The DFT code and BoltzTraP2 26.3.1", "known_error": "In our tests on 28 metals, its plasma frequencies missed the measured ones by 13% in the median and were mostly too high, most of all in the magnets Fe and FeSn, at 1.7 and 2.6 times the measured."}, "notes": ["BoltzTraP2 interpolated the bands from 192 irreducible k-points. The sums over the Fermi surface are at 300 K, without spin–orbit coupling. The plasma frequency is Drude's, unscreened. All electrons are taken to have one mean free path λ, which isn't calculated. Correlations that make electrons heavier are left out."], "structure": {"cell": {"a": 4.079, "b": 15.407, "c": 7.074}, "sites": [["Na", "4a", 0, 0.0375, 0], ["Na", "4a", 0, 0.2042, 0.3119], ["Cu", "4a", 0, 0.4121, 0.138], ["Se", "4a", 0, 0.1638, 0.7098], ["Se", "4a", 0, 0.4424, 0.7953]], "relaxed_in": "r²SCAN", "starting_structure": "a calculated one from the Alexandria database"}, "values": {"plasma_frequency_eV": 2.11, "rms_fermi_velocity_1e5_m_per_s": 2.25, "resistivity_times_mean_free_path_1e-16_ohm_m2": 26.4, "lowest_plasma_frequency_eV": 1.19, "highest_plasma_frequency_eV": 2.95, "resistivity_times_mean_free_path_along_best_axis_1e-16_ohm_m2": 14.1, "resistivity_times_mean_free_path_along_worst_axis_1e-16_ohm_m2": 82.1}, "ground_state": {"method": "r²SCAN", "program": "dft", "energy_above_hull_meV_per_atom": 56, "magnetic_order": "none"}, "notes_on_the_results": {"notes": ["The plasma frequency is 2.95 eV along a, 1.78 along c and 1.19 along b, with a root mean square of 2.11. On their own k-mesh, these sums have 0.75 states per eV and atom at the Fermi level.", "The resistivity times λ is 14.1 × 10⁻¹⁶ Ω m² along a, 32.7 along c and 82.1 along b, with a harmonic mean of 26.4."]}, "run_times": {"this_property": ["r²SCAN single point with band energies, 3 runs (10 atoms, 240 k-points): from 14 s (bands at 192 k-points) to 46 s (bands at 320 k-points) on 16 vCPUs (Intel Xeon), summing to 87 s.", "BoltzTraP2, band interpolation and Boltzmann transport, 2 runs (10 atoms, 6 bands): 2 s (192 irreducible k-points) and 3 s (80 irreducible k-points) on 4 vCPUs (Intel Xeon).", "Together these used 24 vCPU-minutes."]}}